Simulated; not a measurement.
{"formula": "ZrSi2", "space_group": "Cmcm", "property": "the elastic constants, and the bulk, shear and Young's moduli", "method": {"name": "small strains, starting from the crystal as relaxed in r²SCAN+D4", "program": "our DFT code", "run_in": "r²SCAN+D4", "as_run": ["Our DFT code strained the relaxed crystal, in r²SCAN+D4."], "in_general": "The cell is strained slightly along each independent direction, its atoms are relaxed, and the elastic constants are read from the stresses, in the ground state's own method and magnetic order. The moduli are Hill's means for a dense polycrystal at 0 K. They say how a perfect crystal gives at first, and nothing of when it yields or breaks. Our DFT code, VASP or ABINIT gives the forces and stresses, and our own scripts fit the constants to them. Outside our DFT code they also relax the atoms, and they correct VASP's stress for its cutoff."}, "notes": ["Our DFT code strained the relaxed crystal, in r²SCAN+D4."], "structure": {"cell": {"a": 3.678, "b": 14.806, "c": 3.659}, "sites": [["Zr", "4c", 0, 0.1058, 0.25], ["Si", "4c", 0, 0.4481, 0.25], ["Si", "4c", 0, 0.7498, 0.25]], "relaxed_in": "r²SCAN+D4", "starting_structure": "a measured one from the Crystallography Open Database"}, "values": {"bulk_modulus_in_GPa": 133, "shear_modulus_in_GPa": 103, "Young's_modulus_in_GPa": 246}, "notes_on_the_results": {"notes": ["Elastic constants in GPa (atoms relaxed under strains of about 2%, x along a and y in the plane of a and b): C₁₁ = 254, C₁₂ = 79.1, C₁₃ = 89.8, C₂₂ = 191, C₂₃ = 68.7, C₃₃ = 303, C₄₄ = 113, C₅₅ = 129, C₆₆ = 118.", "A polycrystal, by Hill's mean: bulk modulus 133 GPa, shear modulus 103 GPa, Young's modulus 246 GPa, Poisson's ratio 0.19.", "A scan of these strained cells with the program dftd4 found no sharp step in D4."]}, "run_times": {"this_calculation": ["Our DFT code, r²SCAN+D4 relaxation in a fixed cell for the elastic constants, 7 runs (6 atoms, 6,156 k-points): from 38 s (3 steps) to 2.8 min (6 steps) on 16 vCPUs, summing to 13 min.", "dftd4, D4 dispersion coefficients under strain (6 atoms): 1 s on 4 vCPUs (Intel Xeon).", "Together these used 3.4 vCPU-hours."]}}